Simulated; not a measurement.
{"formula": "Li4TaNb3O12", "space_group": "R3", "property": "point defect", "of": {"defect": "N on O's site", "site": ["O", "9b", 0.0108, 0.3799, 0.9732]}, "method": {"name": "DD-RSH-CAM supercell at one k-point, with the atoms relaxed from where r²SCAN left them after a search in PBEsol, and corrected for its size, with r²SCAN's changes of energy in a larger supercell of 220 atoms", "program": "VASP 6.6.1, with our DFT code for the band gap and the permittivities, and pydefect 0.10.1 for the correction", "known_error": "Four deep acceptors' levels were 0.4 to 1.2 eV deeper than measured; those tests had no larger supercell and no relaxation in the hybrid."}, "notes": ["The remaining notes are on the crystal's structure and ground state.", "In a wide-gap oxide of Ti, V, Nb, Ta, Mo or W, the gap in r²SCAN is typically 0 to 15% below the measured edge of absorption, by our tests."], "caution": "Some of these results are doubtful; see the notes after them.", "values": {"host_band_gap_eV": 6.24, "stable_charges": null, "transition_levels": [{"charges": "+3/+2", "above_valence_band_eV": 2.83, "below_conduction_band_eV": 3.42}, {"charges": "+2/-1", "above_valence_band_eV": null, "below_conduction_band_eV": null}]}, "structure": {"cell": {"a": 5.137, "c": 27.725}, "sites": [["Li", "3a", 0, 0, 0], ["Li", "3a", 0, 0, 0.248], ["Li", "3a", 0, 0, 0.4984], ["Li", "3a", 0, 0, 0.7486], ["Ta", "3a", 0, 0, 0.3573], ["Nb", "3a", 0, 0, 0.1076], ["Nb", "3a", 0, 0, 0.6077], ["Nb", "3a", 0, 0, 0.8577], ["O", "9b", 0.0099, 0.3783, 0.4732], ["O", "9b", 0.0105, 0.6318, 0.723], ["O", "9b", 0.0101, 0.6316, 0.2232], ["O", "9b", 0.0108, 0.3799, 0.9732]], "relaxed_in": "r²SCAN", "starting_structure": "an ordered model of a disordered alloy, made by putting other elements into a structure from the Materials Project or the Crystallography Open Database and relaxing it with the learned potential PET-OMat"}, "ground_state": {"method": "r²SCAN", "program": "our DFT code", "energy_above_hull_meV_per_atom": 1, "magnetic_order": "none"}, "notes_on_the_results": {"notes": ["Charges from +3 to −1 were calculated, in a supercell of 80 atoms whose images lie 10.3 Å apart. There, at one mean-value k-point, away from Γ, VASP relaxed 134 defect structures with PBEsol, and then, with r²SCAN, the best at each charge that the defect held. A relaxation stops, often at its first step in the second functional, once it is predicted to gain under 4 meV more in the first or 8 meV in the second, and that gain is counted. One that runs out of steps may have up to 50 meV left. The size correction (after Kumagai and Oba) uses a static permittivity of 26 to 41 by axis. Each of three sites of O had its own search through the charges. The numbers here are for the site O4, on which the defect costs least in r²SCAN, to within 0.05 eV, at a charge of +2. Of the four sites that O has, only three were calculated.", "VASP then relaxed the perfect cell and five of the defect's structures in DD-RSH-CAM, on the same lattice. The perfect cell's atoms moved by up to 0.04 Å, which gained 0.42 eV, and the defect's structures were given the same moves beforehand. The valence-band top is the perfect cell's highest level, moved by r²SCAN's step from its k-point to the true top. The gap of 6.24 eV is DD-RSH-CAM's by our DFT code on r²SCAN's structure, plus the 0.14 eV by which relaxing widened it at the cell's k-point. These values leave out spin–orbit coupling, which narrows the ground state's gap by 0.05 eV. DD-RSH-CAM's share of exact exchange falls from 100% at short range to 21% at long range, which is the inverse of the crystal's electronic permittivity, and is half way between at 0.3 Å. Where a band edge is made of d levels whose shell isn't full, DD-RSH-CAM's gap can be far too wide: by 1 to 3 eV in the monoxides from MnO to NiO (Liu et al., 2020, J. Phys.: Condens. Matter 32, 015502). In our tests it is 0.7 eV too wide in TiO₂, whose shell is empty, and in LiCoO₂, whose cobalt has no moment, it is 6.5 eV where HSE06 gives 4.2.", "The study in r²SCAN has these doubts. The closed shell at a charge of +1 came out unstable beside a stable open one, from whose structure it wasn't started. So a lower form or spin of it may have been missed, and its energy and levels aren't settled. The hybrid started only from its structures, so a level beside a charge of +1 isn't settled here either.", "With r²SCAN, VASP also relaxed the states that are stable or nearly so in a larger supercell, of 220 atoms whose images lie 13.6 Å apart, and corrected them likewise. That changed their energies by +0.14 eV at +3, +0.09 eV at +2, +0.03 eV at +1, +0.01 eV at 0 and 0.00 eV at −1. DD-RSH-CAM wasn't run in that cell, and its energies at those charges are given the same changes.", "As the Fermi level rises through the gap, the defect's charge seems to go from +3 to +2, then −1. (+3/+2) lies 2.83 eV above the valence-band top and 3.42 eV below the conduction-band bottom. (+2/−1) isn't settled, and came out 3.01 eV above the valence-band top and 3.24 eV below the conduction-band bottom. It takes more than one electron at once (negative U), and there the charge +1 lies 0.54 eV higher and 0 lies 0.25 eV higher.", "Counting from the valence-band top, the study from r²SCAN's energies, in HSE06's gap of 5.0 eV, has (+3/+2) at 1.86 eV; (+2/−1) at 2.16 eV. That puts (+3/+2) 3.17 eV and (+2/−1) 2.87 eV below HSE06's conduction-band bottom. Not all of that study's levels are settled.", "At a charge of −1, it has 1 Nb at 1.82 Å, 1 Ta at 2.02 Å and 1 Li at 2.09 Å, where O had 1 Nb at 1.86 Å, 1 Li at 2.09 Å and 1 Ta at 2.11 Å. At a charge of +2, with one unpaired electron and 84% of the atoms' spin on one N and one O, it has 1 O at 1.34 Å and 1 Li at 2.28 Å, where O had 1 Nb at 1.86 Å, 1 Li at 2.09 Å and 1 Ta at 2.11 Å (of which 1 Ta is now 2.47 Å away and 1 Nb is now 2.22 Å away), and lies 0.6 Å off the site, and one O atom has moved 1.1 Å towards the defect's site. At a charge of +3, it has 2 O at 1.43 Å and 1 Li at 2.14 Å, where O had 1 Nb at 1.86 Å, 1 Li at 2.09 Å and 1 Ta at 2.11 Å (of which 1 Ta is now 3.63 Å away and 1 Nb is now 2.19 Å away), and lies 1.5 Å off the site, and one O atom has moved 0.7 Å towards the defect's site.", "The defect's own relaxation in DD-RSH-CAM gained 0.06 eV at +3, 0.07 eV at +2, 0.06 eV at +1, 0.01 eV at 0 and 0.01 eV at −1.", "The following capture's numbers are only for information, and aren't settled, since one of its two states isn't counted as stable. At a charge of 0 the defect can capture an electron from the conduction-band bottom, which frees 3.48 eV. The atoms then move, by 2.3 amu^½ Å in mass-weighted distance, and give 1.44 eV to phonons, so the emission peaks at 2.05 eV. Of that relaxation, 0.40 eV is the correction for the cell's size, mostly for the ions' polarisation beyond it. The motion and its forces are only those within the cell. By the forces that set off that motion, the phonons' mean energy is 66 meV, and so the Huang–Rhys factor is 22. That makes the band 0.72 eV wide at half its height in the cold, and 0.78 eV at 300 K. The two states' parabolas cross 0.73 eV up, which is the classical barrier to capture without light. Any error in DD-RSH-CAM's gap passes into these energies. This capture is at the level (0/−1), 2.76 eV above the valence-band top and 3.48 eV below the conduction-band bottom. That isn't among the levels above, since the state at a charge of 0 misses being stable by 0.25 eV where it comes nearest. In that state, with one unpaired electron and 73% of the atoms' spin on one N, it has 1 Nb at 1.99 Å, 2 Li at 2.10 to 2.34 Å and 1 Ta at 2.12 Å, where O had 1 Nb at 1.86 Å, 2 Li at 2.09 to 2.28 Å and 1 Ta at 2.11 Å.", "The levels on the other sites are only for information, and are from r²SCAN's energies in the first supercell, counted from HSE06's valence-band top. On O1 it costs 0.01 eV less in mid-gap, and has (+3/−1) at 2.14 eV. On O2 it costs 0.15 eV more in mid-gap, and has (+3/+2) at 1.82 eV; (+2/−1) at 2.18 eV.", "No charge more positive than +3 was calculated, though it may reach one, so a level may be missing. Only the nearest neighbours are listed, so longer bonds may be left out. An element's sites are numbered in the order in which the structure lists them."]}, "run_times": {"this_property": ["Our DFT code, r²SCAN DFPT permittivity and Born charges with their ground state (20 atoms, 49 k-points, further k-points of its own for the field's response): 18 s on 16 vCPUs (AMD EPYC).", "Our DFT code, RPA@r²SCAN dielectric matrix at one q-point with its ground state (20 atoms, 4 k-points, 881 empty bands, 150 eV screening cutoff): 16 s on 16 vCPUs (AMD EPYC).", "Our DFT code, DD-RSH-CAM single point (20 atoms, 32 k-points): 39 s on 16 vCPUs (AMD EPYC).", "Our DFT code, DD-RSH-CAM's screened stand-in single point with band energies (20 atoms, 32 k-points, bands at 6 k-points): 2.0 min on 16 vCPUs (AMD EPYC).", "Our DFT code, r²SCAN single point (20 atoms, 49 k-points): 5 s on 4 vCPUs (AMD EPYC 9R45).", "Our DFT code, HSE06 single point with band energies (20 atoms, 32 k-points, bands at 6 k-points): 65 s on 16 vCPUs (AMD EPYC).", "Our DFT code, r²SCAN single point with band energies (20 atoms, 108 k-points, bands at 4 k-points): 17 s on 4 vCPUs (AMD EPYC).", "Our DFT code, r²SCAN DFPT Γ-point phonons, permittivity and Born charges with their ground state (20 atoms, 49 k-points, further k-points of its own for the field's response): 37 s on 16 vCPUs (AMD EPYC).", "pydefect, finite-size charge corrections, 145 runs: 2 to 4 s each on 4 vCPUs, summing to 5.1 min.", "Its runs, timed or not, include those on the perfect crystal, and the semilocal search for the defect's structures."]}}